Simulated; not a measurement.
{"formula": "Mg3CdS4", "space_group": "P-43m", "property": "large polarons", "method": {"name": "r²SCAN, by Fröhlich's model and Feynman's solution of it, from the band masses, the Born charges and the vibrations at Γ", "program": "dft", "known_error": "In our tests on six simple semiconductors and halides, the electrons' coupling lay within 20% of the value that follows from measurements in five (listed by Devreese, arXiv:cond-mat/0004497) and was half of it in CuCl (whose measured phonon we took from memory), and holes, edges of d or f bands and compounds of Pb, Bi or Po weren't tested."}, "notes": ["Masses are in electron masses, at the polar phonons' energy from each band edge, and α is the Fröhlich coupling. The model leaves out short-range forces, which can trap a carrier whatever its α.", "The remaining notes are on the crystal's structure and ground state.", "The gap in r²SCAN is typically 20 to 30% too narrow, by our tests."], "structure": {"cell": {"a": 5.714}, "sites": [["Mg", "3c", 0, 0.5, 0.5], ["Cd", "1a", 0, 0, 0], ["S", "4e", 0.2567, 0.2567, 0.2567]], "relaxed_in": "r²SCAN", "starting_structure": "a calculated one, made by putting other elements into a structure from the Materials Project or the Crystallography Open Database and relaxing it with the learned potential PET-OMat"}, "values": {"electron_frohlich_coupling": 0.845, "electron_polaron_binding_meV": 40, "electron_polaron_mass_m_e": 0.3, "hole_frohlich_coupling": 2.08, "hole_polaron_binding_meV": 99, "hole_polaron_mass_m_e": 2.5, "mean_longitudinal_polar_phonon_meV": 46}, "ground_state": {"method": "r²SCAN", "program": "dft", "energy_above_hull_meV_per_atom": 24, "magnetic_order": "none"}, "notes_on_the_results": {"notes": ["ε∞ is 4.13 and ε₀ is 6.85, and 1/ε∞ − 1/ε₀, as a mean over directions, is 0.0960. The longitudinal polar modes that screen most lie between 32 and 51 meV.", "Electrons, at Γ: the conductivity mass is 0.26, and α uses ⟨√m⟩² = 0.26. Summed over the polar modes, α is 0.85, and with a mean phonon of 46 meV the length √(ħ/2mω) is 17.8 Å. The polaron is bound by 39.6 meV, and its mass is 0.30.", "Holes, at Γ: the conductivity mass is 1.6, and α uses ⟨√m⟩² = 1.6, over 3 bands. Summed over the polar modes, α is 2.08, and with a mean phonon of 46 meV the length √(ħ/2mω) is 7.2 Å. The polaron is bound by 99.3 meV, and its mass is 2.5. With the band's anisotropy, the coupling is taken to add to the polaron's mass as α = 2.35 would in a round band. The bands' mixing, which is left out, would make the polaron heavier. By direction and band, the masses run from about 0.25 to 7.7 or more, so one mass stands for them only roughly."]}, "run_times": {"this_property": ["r²SCAN DFPT Γ-point phonons, permittivity and Born charges with their ground state (8 atoms, 54 k-points, further k-points of its own for the field's response): 73 s on 4 vCPUs (AMD EPYC).", "r²SCAN single point with band energies (8 atoms, 54 k-points, bands at 49 k-points): 19 s on 4 vCPUs (AMD EPYC).", "Together these used 6.1 vCPU-minutes."]}}